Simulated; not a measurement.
{"formula": "Ru2TiSn", "space_group": "P4/mmm", "property": "electric field gradients and quadrupole couplings", "method": {"name": "r²SCAN", "program": "dft", "known_error": "In our tests on 74 crystals, 83 quadrupole couplings of various elements lay typically 10% from the measured ones, and within 25% four times in five, though small ones can be far off."}, "notes": ["The gradients are for atoms at rest. Vzz is the tensor's principal value of largest size. A coupling is the size of eQVzz/h, for the isotope's tabulated quadrupole moment Q (Stone, IAEA, INDC(NDS)-0833, 2021).", "Spin–orbit coupling is left out, which can move the gradients at and beside Sn. In our tests it moved some heavy elements' by next to nothing, and Bi's in Bi₂Se₃ by over half."], "caution": "Some of these results are doubtful; see the notes after them.", "values": {"sites": {"Ru": {"Vzz_1e21_V_per_m2": -2.6, "asymmetry": 0.91, "isotope": "101Ru", "quadrupole_coupling_size_MHz": 29.0, "highest_NQR_line_MHz": 7.77}, "Ti": {"Vzz_1e21_V_per_m2": -2.13, "asymmetry": 0.0, "Vzz_axis": "along c", "isotope": "49Ti", "quadrupole_coupling_size_MHz": 12.7, "highest_NQR_line_MHz": 2.73}, "Sn": {"Vzz_1e21_V_per_m2": 7.92, "asymmetry": 0.0}}}, "structure": {"cell": {"a": 4.381, "c": 3.193}, "sites": [["Ru", "2e", 0, 0.5, 0.5], ["Ti", "1a", 0, 0, 0], ["Sn", "1c", 0.5, 0.5, 0]], "relaxed_in": "r²SCAN", "starting_structure": "a calculated one from the Open Quantum Materials Database"}, "ground_state": {"method": "r²SCAN", "program": "dft", "energy_above_hull_meV_per_atom": 88, "magnetic_order": "none"}, "notes_on_the_results": {"notes": ["At Ru and Sn, a coarser mesh of k-points may change the gradient by up to a quarter, or by 0.04 × 10²¹ V/m² where it is small.", "Where the asymmetry is near 1, Vzz's sign and axis say little.", "The remaining notes are on the crystal's structure and ground state.", "The crystal lies 88 meV per atom above another structure of this formula, one from the Materials Project in space group Fm-3m."]}, "run_times": {"this_property": ["r²SCAN single point with electric field gradients (4 atoms, 16,200 k-points): 16 s on 16 vCPUs (AMD EPYC).", "r²SCAN single point with electric field gradients (4 atoms, 6,084 k-points): 12 s on 4 vCPUs (AMD EPYC).", "Together these used 5.1 vCPU-minutes."]}}